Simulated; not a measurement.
{"formula": "CuFeS2", "space_group": "I-42d", "property": "surface energy and band edges", "of": {"face": "(1 1 2)", "terminations": ["2 S, with CuFe at 0.76 Å beneath it as cut", "CuFe, with 2 S at 0.76 Å beneath it as cut"]}, "method": {"name": "r²SCAN on a slab", "program": "dft"}, "notes": ["The cut breaks 4.2 Cu–S (2.28 Å) and 4.2 Fe–S (2.26 Å) bonds per nm², for the two new faces together.", "The slab's two sides differ, so its energy and stress are their means, and any pair of numbers is in the order of the terminations.", "The slab is bare and stoichiometric. A learned potential (PET-OMat) chose its cut.", "The remaining notes are on the crystal's structure and ground state.", "r²SCAN's large moments can open a gap in a chalcogenide or pnictide of Fe, Co or Ni that is really a metal, as FeSe is, though a real gap may also be over twice as wide.", "r²SCAN can choose the wrong magnetic order, or give one to a crystal that really has none."], "caution": "Some of these results are doubtful; see the notes after them.", "values": {"mean_surface_energy_J_per_m2": null, "ionisation_energy_eV": null, "electron_affinity_eV": null}, "structure": {"cell": {"a": 5.262, "c": 10.398}, "sites": [["Cu", "4a", 0, 0, 0], ["Fe", "4b", 0, 0, 0.5], ["S", "8d", 0.2548, 0.25, 0.125]], "relaxed_in": "r²SCAN", "starting_structure": "a measured one from the Crystallography Open Database", "slab": {"atoms": 48, "thickness_A": 18.2, "surface_cell": {"a": 6.39, "b": 7.44, "gamma": 90.0}}}, "ground_state": {"method": "r²SCAN", "program": "dft", "energy_above_hull_meV_per_atom": 0, "magnetic_order": "antiferromagnetic"}, "notes_on_the_results": {"notes": ["As cut, the slab has an electric field inside, from a polar cut or from charge that passes between its sides, and it wasn't relaxed. Another termination of this face needn't have one. Such a field tilts a slab's levels, and makes its energy depend on its thickness. So its figures are unreliable, and none is given as a value."], "on_the_method": {"known_error": "None applies, since it gives no value."}}, "run_times": {"this_property": ["The learned potential PET-OMat, first guess at the structure, which DFT may not use (8 atoms): 9 s on 4 vCPUs (Intel Xeon).", "The learned potential PET-OMat, screening and relaxations of candidate slabs, 5 runs (at most 96 atoms): from 28 s (1 face) to 4.3 min (13 faces) on 16 vCPUs (AMD EPYC), summing to 7.5 min.", "r²SCAN single point, 20 runs (spin-polarised): from 17 s (24 atoms, 12 k-points, cell with vacuum) to 6.5 min (48 atoms, 72 k-points, cell with vacuum) on 16 vCPUs (AMD EPYC), summing to 38 min.", "r²SCAN single point, 4 runs (8 atoms, spin-polarised): from 33 s (250 k-points) to 64 s (240 k-points) on 4 vCPUs (AMD EPYC), summing to 3.7 min.", "r²SCAN relaxation in a fixed cell, 9 runs (spin-polarised, cell with vacuum): from 34 s (24 atoms, 20 k-points, 5 steps) to 4.2 min (80 atoms, 10 k-points, 6 steps) on 16 vCPUs (AMD EPYC), summing to 17 min.", "HSE06 single point with band energies (8 atoms, 4×4×4 k-mesh, bands at 1 k-point, spin-polarised): 40 s on 16 vCPUs (AMD EPYC).", "r²SCAN single point with band energies, 2 runs (8 atoms, bands at 1 k-point, spin-polarised): 17 s (4×4×4 k-mesh) and 28 s (128 k-points) on 4 vCPUs (AMD EPYC).", "r²SCAN single point with band energies, 3 runs (spin-polarised, cell with vacuum): from 2.0 min (40 atoms, 25 k-points, bands at 20 k-points) to 6.8 min (80 atoms, 18 k-points, bands at 22 k-points) on 16 vCPUs (AMD EPYC), summing to 11 min.", "HSE06 single point, 4 runs (spin-polarised, cell with vacuum): from 1.7 min (24 atoms, 9 k-points) to 9.6 min (48 atoms, 8 k-points) on 16 vCPUs (AMD EPYC), summing to 21 min.", "Together these used 26 vCPU-hours.", "These runs were for 5 cuts of its faces together."]}}